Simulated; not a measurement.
{"material": "amorphous Lu₀.₆Ga₀.₄O₁.₀₉N₀.₂₇ on SiGe", "family": "amorphous insulators on silicon, germanium and other cubic channels", "design": {"channel": "SiGe", "host": "Lu", "guest": "Ga", "share": 0.4, "nitrogen": 0.2}, "what": "band alignment of amorphous Lu₀.₆Ga₀.₄O₁.₀₉N₀.₂₇ and SiGe(001), as the mean of 10 stacks", "method": "A stack is periodic, with two abrupt interfaces on SiGe(001), and has no native oxide, interlayer, hydrogen or fixed charge. The insulator has just enough extra anions to take the electrons of the faces' cut bonds. The channel is an unstrained, ordered cell of eight atoms, and not a random alloy. The insulator was melted and quenched between the faces by the learned potential PET-MAD, with every mass set to 25 u, under restraints that keep the channel whole, its back bonds free of anions, the anions apart and the film unpolarised. Then r²SCAN relaxed it for up to about eight steps at one k-point, with the channel's inner planes held, and lined up the two sides by the potentials at their atoms. The insulator's edges are medians over 6 cells of the glass alone, which PET-MAD quenched and r²SCAN relaxed. They are from PBE0 with 1/ε∞ of exact exchange, in one snapshot of PET-MAD's zero-point and 300 K vibrations. The channel's edges are HSE06's at r²SCAN's lattice, with the valence edge raised as spin–orbit coupling raises r²SCAN's. The code is our DFT code, but for the channel's lattice and spin–orbit shift and the glass's ε∞, which are VASP's. The optical permittivity is from r²SCAN in VASP.", "check_against_measurements": {"summary": "This method failed its check, against internal photoemission from one group on 12 channels and photoemission from seven groups on silicon. Between channels, a change in the insulator's conduction edge over the channel's valence edge was 0.68 eV off (root mean square), where 0.5 was allowed and predicting no change gives 0.70. A change of insulator was 0.69 eV off for electrons, against 0.64, and 0.87 for holes, against 0.92. Without silica, both were about twice as far off as predicting no change. Against internal photoemission, the conduction edges of insulators other than silica lay 0.5 eV too low on silicon, on average, and 0.5 eV too high on germanium. Barriers for holes were 0.7 eV too high on average, and Al₂O₃'s and HfO₂'s on silicon 0.9 to 2.3 eV too high. Nine of the alloy channels weren't compared, SiGe among them. The channel's gap, which the barrier for electrons subtracts, is unchecked, as are the density, the permittivity and the bonds.", "properties": {}}, "caveats": ["The potential feels no long-range field, and it sets where the ions near the interface end up, and so the interface's dipole. Melting eight pairs again in r²SCAN moved their mean barriers by up to 0.7 eV, and the standard errors leave that out.", "A stack has a gap if r²SCAN gives it over 0.3 eV at its one k-point. The others are averaged in, and the mean is unsound if they are the majority.", "By our own rule, a cell is partly crystallised if its cations' strongest Bragg peak is over half a perfect crystal's. Glassy ones have 0.15 to 0.4 of it, and some lie between.", "The hybrid's gaps of these glasses can miss those of real films by about 2 eV either way. Silica's is 9.9 eV against a measured 8.9 (Afanas'ev and Stesmans, 2000)."], "percent_of_stacks_with_a_gap": 50.0, "channel_gap_ev": 0.881, "values": {"electron_barrier_ev": 1.302, "hole_barrier_ev": 1.909, "insulator_gap_ev": 4.091, "density_g_cm3": 8.048, "optical_permittivity": 4.066}, "standard_errors_of_sampling": {"electron_barrier_ev": 0.18, "hole_barrier_ev": 0.198, "insulator_gap_ev": 0.085, "density_g_cm3": 0.062, "optical_permittivity": 0.03}, "standard_deviation_between_stacks_ev": 0.551, "with_the_glass_edges_from": {"r2scan": {"electron_barrier_ev": 0.775, "hole_barrier_ev": 0.967}, "hse06": {"electron_barrier_ev": 1.069, "hole_barrier_ev": 1.604}, "dielectric_dependent_pbe0_at_rest": {"electron_barrier_ev": 1.387, "hole_barrier_ev": 1.967}}, "partly_crystallised_but_counted_with_the_rest": {"stacks": "0 of 10", "cells_of_the_glass": "0 of 6"}, "definitions": "The barrier for holes is the channel's valence edge less the insulator's, and that for electrons is the insulator's conduction edge less the channel's. By our own rule, the glass's valence edge passes over one filled level for every 20 anions, which in oxides usually puts it 0.2 to 0.7 eV under the highest, and with nitrogen can put it further. Its conduction edge passes over up to as many empty levels that are spread over fewer than ten atoms.", "run_times": ["r²SCAN and HSE06 on the channel's crystal in our DFT code (8 atoms): 40 s on 16 vCPUs (AMD EPYC).", "melt, quench and vibrations of the glass with PET-MAD, 6 runs (111 atoms): 1,214 to 3,063 s each on 4 vCPUs (AMD EPYC, Intel Xeon).", "r²SCAN relaxation of the glass in our DFT code, 6 runs (111 atoms): 275 to 1,348 s each on 16 vCPUs (AMD EPYC, Intel Xeon).", "levels of the glass in our DFT code, once with HSE06 and twice with dielectric-dependent PBE0, 6 runs (111 atoms): 547 to 799 s each on 16 vCPUs (AMD EPYC).", "melt and quench of the insulator on the channel with PET-MAD, 10 runs (232 atoms): 515 to 1,871 s each on 16 vCPUs (AMD EPYC, Intel Xeon).", "r²SCAN relaxation of the stack in our DFT code, 10 runs (232 atoms): 303 to 529 s each on 16 vCPUs (AMD EPYC)."]}